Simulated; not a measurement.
{"formula": "C5H6O6U", "space_group": "P2_1/c", "property": "lattice thermal conductivity", "of": {"temperature_K": 600}, "method": {"name": "the phonons' Boltzmann equation with three-phonon, four-phonon and isotope scattering, and wave-like tunnelling between branches, on forces from r²SCAN+rVV10", "program": "The DFT code, phono3py 4.13 and FourPhonon 1.3, with our own scripts for the force constants", "known_error": "In our tests near 300 K, some in PBEsol, crystals that were too anharmonic for this method or had imaginary modes came out at 0.3 to 4 times the measured value."}, "notes": ["Wavevectors q are in the reciprocal axes of the conventional cell.", "The vibrations are calculated without spin–orbit coupling, which can shift them with such heavy atoms.", "The remaining notes are on the crystal's structure and ground state.", "Where empty 5f levels set the gap, that in r²SCAN+rVV10 can be far narrower than a hybrid functional's, and we haven't tested it against measurement.", "With spin–orbit coupling a gap in r²SCAN+rVV10 is usually too narrow, so it needn't be nearer the real one than the gap without."], "caution": "Some of these results are doubtful; see the notes after them.", "values": {"conductivity_W_per_m_K": null}, "structure": {"cell": {"a": 5.912, "b": 9.172, "c": 13.87, "beta": 88.69}, "sites": [["U", "4e", 0.0822, 0.219, 0.0047], ["H", "4e", 0.1413, 0.6312, 0.7588], ["H", "4e", 0.2522, 0.1052, 0.7459], ["H", "4e", 0.2813, 0.5839, 0.2717], ["H", "4e", 0.3656, 0.0899, 0.3294], ["H", "4e", 0.3872, 0.6742, 0.6948], ["H", "4e", 0.42, 0.5869, 0.8721], ["C", "4e", 0.1834, 0.5315, 0.128], ["C", "4e", 0.2315, 0.0191, 0.1517], ["C", "4e", 0.298, 0.5832, 0.7296], ["C", "4e", 0.3128, 0.4996, 0.2175], ["C", "4e", 0.4354, 0.5162, 0.8093], ["O", "4e", 0.0671, 0.6464, 0.1225], ["O", "4e", 0.1128, 0.5293, 0.5813], ["O", "4e", 0.1678, 0.7404, 0.4241], ["O", "4e", 0.1992, 0.0591, 0.5591], ["O", "4e", 0.281, 0.1518, 0.1518], ["O", "4e", 0.3331, 0.1898, 0.9345]], "relaxed_in": "r²SCAN+rVV10", "starting_structure": "a measured one from the Crystallography Open Database"}, "ground_state": {"method": "r²SCAN+rVV10", "program": "dft", "energy_above_hull_meV_per_atom": 128, "magnetic_order": "none"}, "notes_on_the_results": {"notes": ["The conductivity isn't settled, since the calculation gives its phonons a mean width of 43.2% of their frequencies, counting none as over 100%, which is too wide for the method, whose limit is 8%. That width may be the method's error, since the crystal has stiff bonds, with phonons up to 3131 cm⁻¹, and where such bonds swing, as in a molecular ion, this method can overstate four-phonon scattering. Without four-phonon scattering, whose calculated rates are unsure once they are so high, the mean width would be 5.4%. The fitted force constants give no imaginary phonon.", "Much of the heat would pass by tunnelling between modes, which this method overestimates in a crystal of weakly bound layers, chains or molecules. The solution itself came to 2.27 W/(m K), as a mean over directions. That and the figures below may be far off, and count as no values. In our tests, crystals that were too anharmonic mostly came out at 0.4 to 0.9 times their measured conductivities, but CuI at 4 times. The force constants were fitted to the forces in 70 randomly displaced supercells, with Born charges found by perturbation theory with r²SCAN.", "By direction, the solution came to 1.75 W/(m K) along a, 3.01 along b and 2.04 along c, and its principal values are 1.51, 2.30 and 3.01. The lowest lies 34° from a. The lowest isn't settled, since much of it is tunnelling between modes, which this method overestimates across weakly bound layers or chains.", "The heat capacity is 2.67 MJ/(m³ K). In displacements as large as classical thermal motion's, the cubic forces are 21% of the harmonic ones. The strongest bonds set that figure, which says little of a loosely held atom. Over all the modes, most of which carry little heat, the phonons' widths are on average 43.2% of their frequencies, and would be 5.4% without four-phonon scattering. Four-phonon collisions make 75% of the scattering of those that carry the heat.", "Half of the heat is carried by phonons below 28 cm⁻¹, and nine tenths below 946, in a spectrum that reaches 3131 and whose widest gap runs from 1597 to 3019. Half is carried by free paths of over 1.8 nm, in modes that hold 0.37% of the heat capacity. Half is carried by phonons that are faster than 1.5 km/s, and half by those that live longer than 0.90 ps. These medians follow whichever modes still carry the heat, so more scattering can raise them.", "By frequency, in steps of 100 cm⁻¹ from zero, the shares of the heat are 73, 5, 4, 1, 0, 0, 0, 0, 2 and 12%, with 3% above 1000. By branch, counted from the lowest at each wavevector, the first 6 carry 31, 14, 7, 1, 11 and 1%, and the other 210 together 34%.", "These are the 8 modes with the largest shares of the heat on this mesh of 45 wavevectors, each with its number of equivalent wavevectors, its frequency, speed and lifetime, and their joint share: branch 1 at q = (1/5, 0, −1/3), ×2, 15 cm⁻¹, 2.9 km/s, 1.8 ps, 11.1%; branch 124 at q = (0, 0, 1/3), ×2, 946 cm⁻¹, 4.2 km/s, 0.90 ps, 5.3%; branch 2 at q = (1/5, 0, 0), ×2, 19 cm⁻¹, 1.7 km/s, 1.9 ps, 5.1%; branch 1 at q = (0, 1/3, 0), ×2, 15 cm⁻¹, 1.3 km/s, 2.6 ps, 4.7%; branch 5 at q = (0, 0, 1/3), ×2, 31 cm⁻¹, 4.3 km/s, 0.42 ps, 4.7%; branch 1 at q = (0, 0, 1/3), ×2, 15 cm⁻¹, 2.0 km/s, 1.8 ps, 4.4%; branch 5 at q = (1/5, 0, 0), ×2, 39 cm⁻¹, 3.3 km/s, 0.41 ps, 4.4%; branch 2 at q = (1/5, 0, −1/3), ×2, 16 cm⁻¹, 1.4 km/s, 3.0 ps, 4.3%. The modes nearest Γ also stand for the longer waves that the mesh misses, so their shares, and those of the lowest frequencies, depend on the mesh. The four-phonon rates are sampled at random, so the lifetime and share of a mode that is scattered mostly that way can be far off.", "It would be 12% higher without four-phonon scattering, the same with one isotope of each element, and the same by relaxation times. Tunnelling between modes gives 98% of it, or 2.2 W/(m K), which is left out of the shares of the heat above. In grains of 100 nm, whose walls scatter every phonon, it is 2.27 W/(m K), or 100% as much. That includes 2.2 W/(m K) of tunnelling, which was calculated again with the walls' scattering added to the modes' widths. Of the heat in those grains, tunnelling aside, half is carried below 28 cm⁻¹ and nine tenths below 946, and the lowest three branches carry 51%. Tunnelling isn't calculated again for the mean values without four-phonon scattering and with one isotope of each element, but is held at 2.2 W/(m K).", "By the fitted force constants, the lowest optical mode at Γ is 33 cm⁻¹, with 66% of its kinetic energy on U and 27% on O; and the lowest mode of the waves that double the cell, at q = (1/2, 0, 0), is 15 cm⁻¹, with 66% of its kinetic energy on U and 24% on O. Under 40 cm⁻¹ the fit can be off by tens of cm⁻¹, and can hide a weak instability. A mode can be low because its atoms are heavy, so these shares needn't show which atom is held most loosely.", "At 600 K its phonons are strongly damped. Heat then also shifts their frequencies, which is left out, and can change the value by a third or more. The widths and the four-phonon share may be too high, and the conductivity too low, since the crystal has stiff bonds, with phonons up to 3131 cm⁻¹, and where such bonds swing, as in a molecular ion, this method can overstate four-phonon scattering. Hydrogen's zero-point motion is large, and its effect on the force constants is left out. In our test, r²SCAN gave LiH 1.5 times its measured conductivity, and NaH 3 times a pressed pellet's.", "In its harmonic spectrum, by frozen waves, a mode at Γ or on the zone's boundary is too soft, beside the calculation's noise, to be sure of its frequency or that it's real.", "The remaining notes are on the crystal's structure and ground state.", "Its volume ends 5% smaller than in the measured structure from which it began. The calculation leaves out thermal and zero-point expansion.", "The ground state's band edges weren't searched for again with spin–orbit coupling, so its gap with that may be too wide."]}, "run_times": {"this_property": ["Drawing of randomly displaced supercells: 15 s on 4 vCPUs (AMD EPYC).", "r²SCAN+rVV10 single point, 74 runs: from 17 s (288 atoms, 1 k-point) to 1.9 min (360 atoms, 2 k-points) on 16 vCPUs (Intel Xeon), summing to 55 min.", "r²SCAN DFPT permittivity and Born charges with their ground state (72 atoms, 24 k-points, 64-point k-mesh for the field's response in a reduced basis): 9.5 min on 16 vCPUs (Intel Xeon).", "phono3py and FourPhonon, phonon Boltzmann transport with three-phonon scattering and randomly sampled four-phonon processes, after a fit of force constants to given forces (72 atoms, 45 three-phonon q-points): 36 min on 32 vCPUs (AMD EPYC).", "Together these used 36 vCPU-hours."]}}